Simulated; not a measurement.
{"formula": "NaPdPS4", "space_group": "I4/mcm", "property": "band gap under pressure", "method": {"name": "r²SCAN, from cells of slightly less and more volume with the shape and atoms relaxed, at 0 K", "program": "dft", "known_error": "In our tests of r²SCAN on nine mostly stiff crystals without moments, the gap's dE/d ln V was on average 1.0 eV from the measured one and its dE/dP 7 meV per GPa, though a soft crystal's error per GPa can be many times that."}, "notes": ["The remaining notes are on the crystal's structure and ground state.", "The gap in r²SCAN is typically 20 to 30% too narrow, by our tests."], "caution": "Some of these results are doubtful; see the notes after them.", "structure": {"cell": {"a": 7.35, "c": 12.362}, "sites": [["Na", "4a", 0, 0, 0.25], ["Pd", "4d", 0, 0.5, 0], ["P", "4b", 0, 0.5, 0.25], ["S", "16l", 0.1497, 0.6497, 0.1415]], "relaxed_in": "r²SCAN", "starting_structure": "a measured one from the Crystallography Open Database"}, "values": {"gap_slope_with_pressure_meV_per_GPa": -82.8, "gap_slope_with_log_volume_eV": 1.5, "least_direct_gap_slope_with_log_volume_eV": 0.56, "hydrostatic_bulk_modulus_GPa": 18.1}, "ground_state": {"method": "r²SCAN", "program": "dft", "energy_above_hull_meV_per_atom": 0, "band_gap_eV": 1.35, "magnetic_order": "none"}, "notes_on_the_results": {"notes": ["With 2% less and more volume (steps of 0.02 in ln V), and the shape and atoms relaxed, the pressure changes by +0.38 and −0.35 GPa, which is a bulk modulus of 18.1 GPa. Each 1% of volume changes a by 0.47% and c by 0.06%.", "The r²SCAN gap changes by −31 meV when squeezed and by +29 meV when stretched, so dE/d ln V is 1.50 eV and dE/dP is −82.8 meV per GPa.", "The least direct gap changes by −11 meV when squeezed and by +11 meV when stretched, so its dE/d ln V is 0.56 eV and its dE/dP is −30.6 meV per GPa.", "A slope of under 1 eV in the volume is within the method's error, so even its sign is unsure."]}, "run_times": {"this_property": ["r²SCAN relaxation in a fixed cell, 5 runs (14 atoms, 5×5×5 k-mesh): from 7 s (1 step) to 16 s (3 steps) on 16 vCPUs (AMD EPYC), summing to 53 s.", "r²SCAN single point with band energies, 3 runs (14 atoms): from 13 s (3×3×3 k-mesh, bands at 37 k-points) to 15 s (3×3×3 k-mesh, bands at 32 k-points) on 4 vCPUs (AMD EPYC), summing to 43 s.", "Together these used 17 vCPU-minutes."]}}